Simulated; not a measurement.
{"property": "hyperfine couplings of a paramagnetic defect, as ESR and ENDOR would see them", "host": "zinc-blende InP", "formula": "InP", "defect": "Re on a site of In", "symbol": "Re_In", "charge": 2, "spin_S": "1", "method": "HSE06 in the plane-wave PAW program VASP 6.6.1 (a patched build), in a supercell at a fixed spin. The starting structure and the spin came from an earlier search over sites, shapes and spins, in r²SCAN and HSE06 in our DFT code.", "no_result": "Its calculation didn't finish. So it has no couplings here, which says nothing of the real defect's.", "run_times": ["an HSE06 relaxation and hyperfine couplings in VASP, with no result as it passed its time limit: 60,004 s on 32 vCPUs (Intel Xeon)."]}